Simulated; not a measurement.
{"formula": "Zn2WO4", "space_group": "C2/c", "property": "point defect", "of": {"defect": "interstitial W"}, "method": {"name": "r²SCAN supercell at one k-point, searched from several starting structures in PBEsol, relaxed in VASP, given its energies by single points in our DFT code, corrected for its size, and set against HSE06's band edges", "program": "VASP 6.6.1 for the supercells' structures, with our DFT code for their energies, our DFT code for the band edges and the permittivity, and pydefect 0.10.1 for the correction", "known_error": "This sort of defect wasn't checked systematically, but donors' levels deeper than 0.1 eV were 0.4 eV from measured ones on average, and anion vacancies' 0.6 eV; formation energies were 0.5 eV off for Schottky and Frenkel pairs, nearly all in halides, and a like calculation of neutral oxygen vacancies was 0.8 eV off. All those tests but the oxygen vacancies' had VASP's energies for the supercells, and not our DFT code's. The cells weren't relaxed again in our DFT code, which would usually change the energies only slightly. A capture's relaxation and emission peak are more sensitive to that."}, "notes": ["Charges from +4 to +2 were calculated, in a supercell of 70 atoms whose images lie 10.2 Å apart. There, at one mean-value k-point, away from Γ, VASP relaxed nine defect structures with PBEsol, and then, with r²SCAN, the best at each charge that the defect held. A relaxation stops, often at its first step in the second functional, once it is predicted to gain under 4 meV more in the first or 8 meV in the second, and that gain is counted. One that runs out of steps may have up to 50 meV left. The size correction (after Kumagai and Oba) uses a static permittivity of 13 to 31 by axis.", "Where W has a partly filled d or f shell, its levels are less sure, since r²SCAN misplaces such a shell.", "The remaining notes are on the crystal's structure and ground state.", "The gap in r²SCAN is typically 20 to 30% too narrow, by our tests."], "caution": "Some of these results are doubtful; see the notes after them.", "values": {"host_band_gap_eV": 1.87, "stable_charges": [3, 2, 1], "further_charges_may_be_stable": true, "transition_levels": [{"charges": "+3/+2", "above_valence_band_eV": null, "below_conduction_band_eV": null}, {"charges": "+2/+1", "above_valence_band_eV": null, "below_conduction_band_eV": null}], "formation_energy_with_fermi_level_at_valence_band_top_eV": {"+4": 2.34, "+3": null, "+2": null, "+1": null}, "formation_energy_with_fermi_level_in_mid_gap_eV": null, "growth_for_these_energies": {"favours_the_defect": "most", "chemical_potentials_from_elements_at_0_K_eV": {"W": 0.0}, "in_equilibrium_with": ["the phases into which the crystal would decompose, in its place", "elemental W"]}, "opposite_growth": {"chemical_potentials_from_elements_at_0_K_eV": {"W": -0.1}, "in_equilibrium_with": ["the phases into which the crystal would decompose, in its place", "solid Zn₂W₃O₈ from our own calculations", "solid ZnWO₄ from the Materials Project"], "adds_to_formation_energy_eV": 0.1}, "unpaired_electrons": {"+3": null, "+2": null}}, "structure": {"cell": {"a": 7.924, "b": 10.906, "c": 4.787, "beta": 115.23}, "sites": [["Zn", "8f", 0.1433, 0.1192, 0.4662], ["W", "4e", 0, 0.6029, 0.25], ["O", "8f", 0.1522, 0.4502, 0.1577], ["O", "8f", 0.1512, 0.2948, 0.676]], "relaxed_in": "r²SCAN", "starting_structure": "a calculated one from the Open Quantum Materials Database"}, "ground_state": {"method": "r²SCAN", "program": "our DFT code", "energy_above_hull_meV_per_atom": 92, "magnetic_order": "none"}, "notes_on_the_results": {"notes": ["Aligned by the mean electrostatic potential, HSE06's valence-band top lies 0.14 eV below r²SCAN's, and its conduction-band bottom 0.36 eV above r²SCAN's, whose gap is 1.37 eV with the supercell's settings. These values leave out spin–orbit coupling, which narrows the ground state's gap by 0.05 eV. Unless it is said below, a deep level stays put while those edges move, so its depth changes by that edge's shift.", "The formation energies and levels are from single points in our DFT code with r²SCAN, at the same k-point, on the structures that VASP relaxed: the perfect cell's and the defect's at charges of +4, +3 and +2. The elements' energies are our DFT code's too, as the chemical potentials are. The structures, the spins, the orbitals that decide which states count, the band masses and the relaxation that follows a capture are VASP's. So are r²SCAN's own gap and band edges above, and the energy by which the perfect crystal traps a carrier, which therefore compares only roughly with the energies here.", "The level (+2/+1) isn't settled: at a charge of +1, its electron might trap itself in so polar a crystal, and no distortion that would trap it was calculated. It isn't known whether the defect can turn negative.", "At a charge of +3, with one unpaired electron and 64% of the atoms' spin on one W, it has 6 O at 1.98 to 2.38 Å, and 2 Zn atoms have moved 1.1 to 1.2 Å away from it. At a charge of +2, it has 6 O at 2.10 to 2.29 Å, and 3 Zn atoms have moved 0.9 to 1.1 Å away from it.", "These energies put the crystal 92 meV per atom above its competing phases of other formulas, so it is taken as level with them, which narrows the chemical potentials' range or fixes them.", "These further numbers aren't settled. With a calculated band mass of 0.79 free-electron masses, a hydrogen-like model would bind the electron at a charge of +1 by roughly 0.13 eV.", "Whether a charge more negative than +1 is stable isn't known, since that turns on an energy that this method can't give.", "O₂ is taken as no richer than at 1000 K and 1 bar, and all else is at 0 K. No growth is in equilibrium with so unstable a crystal. Its own atoms' chemical potentials are on average 0.09 eV higher than those that are used, and one element's may be many times that, which would shift the formation energies, but not the levels.", "The size correction reaches 2.0 eV, so the energy at a charge of +4 is less sure. Each charge's spin was chosen at a k-point that splits degenerate levels, and in PBEsol unless another came close there, so a higher one may be the true one. Only its likeliest places were calculated, so a lower one may have been missed. Only the nearest neighbours are listed, so longer bonds may be left out.", "At some charges this W may be lower in a void between cations, since the search didn't start it in every void. So the values that this is likeliest to change aren't given, and the others are for the structures that were found."]}, "run_times": {"this_property": ["Our DFT code, r²SCAN single point (14 atoms, 60 k-points): 7 s on 4 vCPUs (AMD EPYC).", "Our DFT code, HSE06 single point with band energies (14 atoms, 90 k-points, bands at 4 k-points): 2.4 min on 16 vCPUs (AMD EPYC).", "Our DFT code, r²SCAN single point with band energies (14 atoms, 96 k-points, bands at 4 k-points): 11 s on 4 vCPUs (AMD EPYC).", "Our DFT code, r²SCAN DFPT Γ-point phonons, permittivity and Born charges with their ground state (14 atoms, 144 k-points, further k-points of its own for the field's response): 2.7 min on 16 vCPUs (AMD EPYC).", "pydefect, finite-size charge corrections, 15 runs: 2 to 3 s each on 4 vCPUs (AMD EPYC), summing to 36 s.", "Our DFT code, r²SCAN single point, 4 runs (1 k-point): from 20 s (70 atoms) to 2.2 min (71 atoms, spin-polarised, charged cell) on 4 vCPUs (Intel Xeon), summing to 4.5 min.", "Its runs, timed or not, include those on the perfect crystal, and any on an element, but not those behind its hull of competing phases."]}}